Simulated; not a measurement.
{"formula": "In2AsP", "space_group": "P-4m2", "property": "point defect", "of": {"defect": "P vacancy"}, "method": {"name": "HSE06 supercell at one k-point, with the atoms held where r²SCAN+rVV10 left them after a search in PBEsol, and corrected for its size", "program": "VASP 6.6.1, with our DFT code for the band gap and the permittivities, our DFT code for the step to the valence-band top, and pydefect 0.10.1 for the correction", "known_error": "Seven anion vacancies' levels were 0.5 eV from measured ones on average. Any check of this hybrid's levels against measurement, here or in the notes, used r²SCAN's step from the supercell's highest filled level to the valence-band top. None was repeated with the hybrid's own step, which is used here. That step is calculated in our DFT code, and is taken to be the same in VASP."}, "notes": ["Charges from +3 to −3 were calculated, in a supercell of 48 atoms whose images lie 11.2 Å apart. There, at one mean-value k-point, away from Γ, VASP relaxed 20 defect structures with PBEsol, and then, with r²SCAN+rVV10, the best at each charge that the defect held. A relaxation stops, often at its first step in the second functional, once it is predicted to gain under 4 meV more in the first or 8 meV in the second, and that gain is counted. One that runs out of steps may have up to 50 meV left. The size correction (after Kumagai and Oba) uses a static permittivity of 13.9 to 14.0 by axis."], "caution": "Some of these results are doubtful; see the notes after them.", "values": {"host_band_gap_eV": 0.88, "stable_charges": [3, 1, -1], "further_charges_may_be_stable": true, "transition_levels": [{"charges": "+3/+1", "above_valence_band_eV": 0.14, "below_conduction_band_eV": 0.75}, {"charges": "+1/-1", "above_valence_band_eV": 0.83, "below_conduction_band_eV": 0.05}]}, "structure": {"cell": {"a": 4.231, "c": 5.98}, "sites": [["In", "2g", 0, 0.5, 0.2578], ["As", "1a", 0, 0, 0], ["P", "1c", 0.5, 0.5, 0.5]], "relaxed_in": "r²SCAN+rVV10", "starting_structure": "a calculated one from the Materials Project"}, "ground_state": {"method": "r²SCAN+rVV10", "program": "our DFT code", "energy_above_hull_meV_per_atom": 5, "magnetic_order": "none"}, "notes_on_the_results": {"notes": ["VASP then ran HSE06 on five of the defect's structures and on the perfect cell, with the atoms held. Those are the states that were stable in r²SCAN or might become so, and the hybrid hasn't tested any other charge. The valence-band top is the perfect cell's highest level, moved by HSE06's own step from its k-point to the true top, and the gap of 0.9 eV is HSE06's by our DFT code. The step from the perfect cell's highest filled level to the valence-band top is 0.16 eV, by two HSE06 runs in our DFT code on r²SCAN+rVV10's structures: the perfect supercell at its one k-point, and the crystal's own cell on a k-mesh. Having only one k-point shifts that level, usually downwards through the exact exchange, and counting the step from it cancels that error.", "As the Fermi level rises through the gap, the defect's charge goes from +3 to +1, then −1. (+3/+1) lies 0.14 eV above the valence-band top and 0.75 eV below the conduction-band bottom. It takes more than one electron at once (negative U), and there the charge +2 lies 0.25 eV higher. (+1/−1) lies 0.83 eV above the valence-band top and 0.05 eV below the conduction-band bottom. It takes more than one electron at once, but there the charge 0 lies 0.05 eV higher by a hydrogen-like estimate, so near that a negative U isn't shown.", "Counting from the valence-band top, the study from r²SCAN+rVV10's energies, in the same gap, has (+1/−1) at 0.71 eV.", "At a charge of +3, its 4 nearest In (at first 2.56 Å away) move about 0.55 Å outwards. At a charge of +1, its 4 nearest In (at first 2.56 Å away) move by up to 0.5 Å outwards and 0.5 Å inwards. At a charge of −1, its 4 nearest In (at first 2.56 Å away) move about 0.35 Å inwards.", "That near the valence-band top, and at so high a charge, (+3/+1) may not lie in the gap at all, given the error of the correction for the cell's size.", "The level (+1/−1) lies so near the conduction-band bottom that the charge −1 may not be stable.", "Another form of this crystal is 3 meV per atom lower, so this one may be unstable to a distortion that this supercell can't hold.", "The remaining notes are on the crystal's structure and ground state.", "At its size, the gap in r²SCAN+rVV10 is typically 20 to 40% too narrow, by our tests, and can be under half the real one."]}, "run_times": {"this_property": ["Our DFT code, r²SCAN single point, 2 runs (4 atoms): 4 s (96 k-points) and 6 s (392 k-points) on 4 vCPUs (AMD EPYC).", "Our DFT code, r²SCAN single point with band energies, 3 runs (4 atoms): from 6 s (216 k-points, bands at 3 k-points) to 10 s (216 k-points, bands at 123 k-points) on 4 vCPUs (AMD EPYC), summing to 22 s.", "Our DFT code, HSE06 single point (4 atoms, 245 k-points): 21 s on 16 vCPUs (AMD EPYC).", "Our DFT code, r²SCAN DFPT Γ-point phonons, permittivity and Born charges with their ground state (4 atoms, 392 k-points, further k-points of its own for the field's response): 32 s on 16 vCPUs (AMD EPYC).", "pydefect, finite-size charge corrections, 27 runs: 1 to 3 s each on 4 vCPUs, summing to 54 s.", "Our DFT code, HSE06 single point of the perfect supercell for the step to the valence-band top (48 atoms, 1 k-point): 8 s on 16 vCPUs (Intel Xeon).", "Our DFT code, HSE06 single point with band edges for the step to the valence-band top (4 atoms, 180 k-points): 4 s on 16 vCPUs (Intel Xeon).", "Its runs, timed or not, include those on the perfect crystal, and the semilocal search for the defect's structures."]}}